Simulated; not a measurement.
{"formula": "Y2Pt4Al3", "space_group": "Cmce", "property": "Bader charges", "method": {"name": "r²SCAN, with Bader's analysis of the density", "program": "our DFT code", "known_error": "In our tests on over 100 crystals, our DFT code's and VASP's mean charges of an element differed by 0.01 e in the median, and by about 0.3 e at most, in perchlorates, where our DFT code's match a calculation with all the electrons."}, "notes": ["Sites are numbered by element in the order of the structure's list, and are given only where an element's atoms differ by 0.05 e or more.", "A Bader charge is not an oxidation state: in a salt it's usually smaller, and in an alloy it also counts how the atoms share the space.", "Our own script averages the atoms' charges, and gives any maximum of the density on a bond between two like atoms of a non-metal or metalloid to those atoms.", "Electrons between the atoms, as in an electride, count as an atom's unless the density has a maximum there.", "The values leave out spin–orbit coupling."], "values": {"mean_charges_e": {"Y": 1.8, "Pt": -2.32, "Al": 1.89}, "charges_of_unlike_sites_e": {"Pt1": -1.96, "Pt2": -2.68}, "mean_basin_volumes_Å3": {"Y": 14.4, "Pt": 27.8, "Al": 6.6}}, "structure": {"cell": {"a": 5.558, "b": 15.22, "c": 7.552}, "sites": [["Y", "8f", 0, 0.1061, 0.4083], ["Pt", "8e", 0.25, 0.4393, 0.25], ["Pt", "8f", 0, 0.1832, 0.0266], ["Al", "4a", 0, 0, 0], ["Al", "8e", 0.25, 0.2716, 0.25]], "relaxed_in": "r²SCAN", "starting_structure": "a calculated one from the Alexandria database"}, "ground_state": {"method": "r²SCAN", "program": "our DFT code", "energy_above_hull_meV_per_atom": 0, "magnetic_order": "none"}, "run_times": {"this_property": ["Our DFT code, r²SCAN single point with Bader charges (18 atoms, 320 k-points): 30 s on 16 vCPUs (Intel Xeon)."]}}